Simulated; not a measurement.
{"material": "amorphous SiO₂/largely crystalline HfO₂ with an oxide layer of 50% Al and 50% Ga", "family": "dipole layers between amorphous silica and largely crystalline hafnia", "design": {"dopant": "Ga", "codopant": "Al", "share": 50}, "added_cations_1e14_per_cm2": {"Al": 3.63, "Ga": 3.63}, "method": "Learned potentials made this structure. NEP89 quenched the two films, and PET-MAD relaxed them, and then, with every mass set to 25 u, melted the middle of the stack at 5000 K, held it at 3200 K for 4.5 ps, cooled it to 1400 K in 9 ps and then to 100 K, and relaxed it. r²SCAN at 500 eV (PAW, Γ point, dipole correction) then relaxed it for up to 12 steps, towards 0.12 eV/Å. Atoms tagged 0 stayed where the potentials put them, and those tagged 2 moved as one body. The undoped stacks' and crystalline oxides' values were calculated beforehand in the DFT code, with the same PAW files. A threshold shift is the vacuum step of a blank, which is the same stack with a layer of HfO₂, less this stack's.", "check_against_measurements": "This method missed its check: for six elements, differences between mean shifts were 0.32 V off, where 0.25 was allowed and predicting no change gives 0.44. That supports a large change's direction, and not its size. The other quantities are unchecked. Measured with Al alone, in other stacks: +40 mV for each 10¹⁴/cm² (Suarez-Segovia et al., IEEE Electron Device Letters), and +0.12 V for 0.56 nm of its oxide (Zheng et al., IEEE Transactions on Electron Devices, 2022). No measured shift was compared for Ga.", "limits": "There is no silicon channel, gate metal or fixed charge, and the layer was put at the interface by hand. The potentials have no explicit long-range electrostatics. PET-MAD's energies favour large dipoles more than r²SCAN's do, so it probably exaggerates differences between layers. The slab's free faces can set its gap. The melt's height is fixed by an assumed volume for each oxide, which the added thickness mostly repeats.", "note": "This is one small glass. Its step scatters from glass to glass by 0.6 to 1.2 V, depending on the layer, so only the mean of many is a prediction. A state's shares are as the DFT code divides it among the atoms, and another division would give other shares.", "zero_of_the_shifts": "The blank only adds HfO₂ to HfO₂, which should shift nothing, yet its vacuum step lies 0.26 ± 0.05 V from that of the stack with no layer, for an unknown cause. So the zero of these shifts is unsure by about that much, and those from the blank were mostly more negative than the measured ones.", "threshold_shift_of_all_cells_V": {"mean": 0.173, "standard_error": 0.076, "cells": 128, "mean_from_the_stack_with_no_layer": 0.437}, "r2SCAN": {"vacuum_step_hafnia_less_silica_eV": -2.083, "slab_gap_eV": 4.025, "highest_filled_state_shares": {"Si": 0.0, "O": 0.96, "Hf": 0.04, "Al": 0.0, "Ga": 0.0}, "lowest_empty_state_shares": {"Si": 0.0, "O": 0.43, "Hf": 0.42, "Al": 0.01, "Ga": 0.13}, "threshold_shift_V": 0.288, "largest_force_left_eV_per_angstrom": 0.753, "dopants": {"Al": {"effective_coordination_number": 4.05, "oxygen_bond_angstrom": 1.795, "share_of_its_oxygens_on_Si": 0.21, "share_of_its_oxygens_on_Hf": 0.57}, "Ga": {"effective_coordination_number": 3.84, "oxygen_bond_angstrom": 1.86, "share_of_its_oxygens_on_Si": 0.31, "share_of_its_oxygens_on_Hf": 0.46}}, "Si_O_Si_bridges": 45, "oxygens_on_one_Si": 6, "O_O_bonds": 0}, "structure_from_the_learned_potentials": {"cell_angstrom": [10.5, 10.5, 29.0], "elements": "Si O O Si O O Si O O O O O O O O O O O Si Si O Si O O O O Si Si O O Si O O Si Si O Si O Si Si O O O O Si Si O O O O O O O Si Si O O O Si Si Si O O Si O O O Si O O O Si O O O O Hf O O O O Hf O O O O Hf O O O O O O Hf O Hf O O Hf O O O O Hf Hf Hf Hf Hf O Hf Hf Hf Hf O Hf Hf Hf O Hf O O O O Hf O Hf O O O O O O O O O O Hf O O Hf O Hf O O O O Al O O Al Al O O Ga O Ga Al Ga Ga O O O O O", "tags": "00100110100011011001000010011011101100100111100001101101110010010111010111121121111211222212122221221222112121112122112211122111221212221122211211111111111111111111", "positions_angstrom": [[9.808, 4.388, 6.285], [6.827, 3.411, 8.079], [9.35, 5.935, 13.076], [0.954, 9.727, 6.732], [6.502, 7.398, 5.736], [4.566, 6.829, 10.411], [2.966, 4.479, 9.397], [2.878, 5.903, 8.641], [8.548, 7.86, 10.016], [0.759, 0.532, 5.746], [5.803, 4.938, 6.288], [9.678, 7.114, 7.74], [7.916, 7.72, 14.47], [4.222, 1.403, 11.873], [9.866, 4.404, 7.899], [2.942, 8.386, 9.282], [1.098, 0.291, 17.89], [4.779, 7.23, 7.573], [6.358, 0.833, 6.72], [9.371, 9.173, 10.611], [8.28, 4.0, 5.89], [10.03, 7.358, 6.177], [0.396, 3.266, 5.792], [7.738, 0.859, 7.619], [6.142, 4.77, 10.258], [0.888, 8.255, 6.051], [6.811, 3.658, 6.482], [9.506, 4.913, 11.779], [2.578, 9.887, 11.439], [4.859, 0.7, 7.436], [10.5, 4.047, 9.334], [2.228, 7.259, 11.53], [5.771, 3.48, 12.517], [3.263, 0.778, 7.871], [5.831, 3.463, 9.353], [3.059, 4.769, 10.994], [3.914, 7.117, 8.916], [10.159, 9.804, 7.754], [5.749, 1.942, 11.881], [6.037, 6.415, 6.931], [4.265, 3.652, 8.897], [9.738, 1.473, 12.673], [6.094, 2.156, 10.272], [1.567, 3.764, 9.099], [3.506, 6.245, 11.55], [0.844, 1.93, 6.597], [7.196, 6.24, 8.09], [6.655, 10.052, 5.739], [10.175, 5.834, 5.61], [1.664, 1.863, 11.567], [10.121, 5.327, 10.339], [2.39, 1.992, 7.16], [0.452, 8.83, 10.376], [2.915, 0.924, 11.084], [7.415, 8.677, 6.133], [8.92, 9.32, 12.128], [10.04, 2.794, 10.289], [3.146, 0.997, 9.469], [9.21, 0.554, 8.266], [8.287, 7.394, 8.508], [0.144, 2.366, 11.761], [6.299, 2.237, 5.875], [8.869, 8.301, 5.489], [2.026, 8.599, 10.632], [10.222, 1.77, 7.797], [8.138, 4.11, 11.688], [6.758, 0.984, 12.649], [6.613, 4.672, 11.799], [7.6, 8.695, 7.776], [9.02, 0.088, 9.813], [2.43, 9.941, 7.4], [7.785, 6.326, 13.733], [4.254, 3.407, 18.865], [6.464, 5.475, 19.88], [9.601, 2.635, 19.201], [6.349, 9.062, 23.5], [2.912, 4.721, 17.766], [6.517, 7.99, 19.398], [2.85, 9.064, 23.502], [1.369, 8.236, 18.178], [3.154, 3.252, 16.494], [10.036, 9.292, 18.123], [6.657, 2.604, 19.167], [4.595, 6.659, 21.497], [1.166, 6.47, 14.38], [9.735, 7.944, 19.618], [4.593, 2.661, 23.074], [9.847, 6.623, 23.458], [1.097, 9.384, 21.688], [2.847, 3.81, 23.511], [6.093, 3.374, 16.397], [6.344, 1.368, 23.444], [3.048, 6.003, 16.12], [2.847, 10.499, 21.968], [1.089, 1.413, 21.489], [6.349, 10.499, 21.971], [4.593, 1.408, 21.488], [8.679, 2.742, 16.662], [9.848, 0.003, 21.974], [9.849, 9.066, 23.506], [9.839, 5.383, 19.629], [4.598, 9.382, 21.682], [8.097, 1.412, 21.492], [4.599, 7.915, 23.078], [0.96, 1.614, 19.377], [8.113, 1.231, 19.286], [1.094, 2.661, 23.078], [9.995, 4.149, 17.822], [6.342, 3.81, 23.501], [0.923, 6.709, 19.436], [6.051, 4.276, 18.27], [1.511, 7.474, 16.113], [8.1, 7.915, 23.079], [10.382, 8.728, 16.057], [6.345, 5.25, 21.977], [2.846, 5.25, 21.984], [4.794, 7.102, 19.467], [0.962, 5.753, 17.592], [1.098, 7.917, 23.083], [9.845, 1.37, 23.449], [3.813, 8.669, 18.92], [4.743, 5.806, 17.938], [4.474, 0.846, 17.493], [9.847, 5.253, 21.985], [8.1, 6.661, 21.496], [2.964, 9.912, 17.696], [9.889, 0.15, 19.867], [6.363, 0.243, 19.863], [8.098, 4.135, 21.691], [8.101, 9.384, 21.686], [2.762, 5.781, 19.746], [2.847, 6.622, 23.455], [1.348, 3.366, 18.437], [2.843, 1.368, 23.439], [1.096, 4.136, 21.696], [6.35, 6.619, 23.449], [8.052, 6.858, 19.111], [8.8, 0.34, 17.544], [4.592, 4.132, 21.686], [8.095, 2.664, 23.078], [9.844, 3.812, 23.511], [4.803, 1.522, 19.391], [2.876, 0.705, 19.744], [1.093, 6.664, 21.501], [0.462, 1.692, 15.569], [3.986, 6.033, 13.07], [7.896, 4.173, 15.96], [3.647, 1.45, 14.77], [8.406, 8.109, 17.399], [9.362, 1.225, 16.02], [0.231, 4.932, 14.263], [6.787, 6.161, 12.443], [8.541, 10.48, 14.942], [8.393, 0.294, 13.041], [1.795, 3.999, 14.344], [4.661, 2.198, 16.061], [8.649, 8.742, 15.639], [2.081, 2.325, 15.145], [2.886, 5.497, 14.371], [7.944, 5.09, 17.66], [9.771, 4.709, 15.726], [7.335, 5.116, 14.663], [2.803, 8.919, 16.029], [0.094, 3.92, 12.531]]}, "structure_after_r2SCAN": {"cell_angstrom": [10.5, 10.5, 29.0], "elements": "Si O O Si O O Si O O O O O O O O O O O Si Si O Si O O O O Si Si O O Si O O Si Si O Si O Si Si O O O O Si Si O O O O O O O Si Si O O O Si Si Si O O Si O O O Si O O O Si O O O O Hf O O O O Hf O O O O Hf O O O O O O Hf O Hf O O Hf O O O O Hf Hf Hf Hf Hf O Hf Hf Hf Hf O Hf Hf Hf O Hf O O O O Hf O Hf O O O O O O O O O O Hf O O Hf O Hf O O O O Al O O Al Al O O Ga O Ga Al Ga Ga O O O O O", "tags": "00100110100011011001000010011011101100100111100001101101110010010111010111121121111211222212122221221222112121112122112211122111221212221122211211111111111111111111", "positions_angstrom": [[9.808, 4.388, 6.285], [6.827, 3.411, 8.079], [9.499, 6.276, 12.723], [0.954, 9.727, 6.732], [6.502, 7.398, 5.736], [4.641, 6.796, 10.342], [2.965, 4.475, 9.378], [2.878, 5.903, 8.641], [8.582, 7.848, 10.012], [0.759, 0.532, 5.746], [5.803, 4.938, 6.288], [9.678, 7.114, 7.74], [8.137, 7.647, 14.521], [4.252, 1.448, 11.932], [9.866, 4.404, 7.899], [2.978, 8.393, 9.303], [2.022, 0.008, 17.488], [4.779, 7.23, 7.573], [6.358, 0.833, 6.72], [9.445, 9.136, 10.584], [8.28, 4.0, 5.89], [10.03, 7.358, 6.177], [0.396, 3.266, 5.792], [7.738, 0.859, 7.619], [6.182, 4.713, 10.339], [0.888, 8.255, 6.051], [6.811, 3.658, 6.482], [9.685, 5.043, 11.724], [2.657, 9.895, 11.457], [4.859, 0.7, 7.436], [10.559, 4.019, 9.287], [2.386, 7.293, 11.602], [5.979, 3.396, 12.575], [3.263, 0.778, 7.871], [5.839, 3.461, 9.366], [3.036, 4.781, 10.972], [3.914, 7.117, 8.916], [10.159, 9.804, 7.754], [5.832, 1.89, 11.873], [6.037, 6.415, 6.931], [4.265, 3.652, 8.897], [9.722, 1.586, 12.681], [6.1, 2.125, 10.263], [1.613, 3.704, 9.035], [3.616, 6.226, 11.499], [0.844, 1.93, 6.597], [7.196, 6.24, 8.09], [6.655, 10.052, 5.739], [10.175, 5.834, 5.61], [1.679, 1.813, 11.541], [10.32, 5.319, 10.269], [2.39, 1.992, 7.16], [0.528, 8.795, 10.374], [2.972, 0.928, 11.081], [7.415, 8.677, 6.133], [9.044, 9.297, 12.111], [10.083, 2.774, 10.251], [3.202, 0.999, 9.476], [9.21, 0.554, 8.266], [8.287, 7.394, 8.508], [0.181, 2.369, 11.713], [6.299, 2.237, 5.875], [8.869, 8.301, 5.489], [2.1, 8.594, 10.669], [10.222, 1.77, 7.797], [8.33, 4.183, 11.642], [6.814, 0.883, 12.635], [6.774, 4.638, 11.846], [7.6, 8.695, 7.776], [9.066, 0.069, 9.819], [2.43, 9.941, 7.4], [8.114, 6.305, 13.666], [5.042, 3.106, 18.444], [7.258, 5.276, 19.559], [10.519, 2.408, 19.038], [7.223, 8.872, 23.16], [3.7, 4.467, 17.438], [7.303, 7.773, 19.14], [3.725, 8.875, 23.162], [2.145, 7.93, 17.725], [3.996, 3.117, 15.979], [10.876, 9.041, 17.811], [7.457, 2.438, 18.988], [5.47, 6.469, 21.157], [1.705, 5.929, 14.139], [10.601, 7.714, 19.32], [5.468, 2.471, 22.733], [10.721, 6.433, 23.118], [1.972, 9.194, 21.348], [3.722, 3.62, 23.171], [6.863, 3.091, 16.12], [7.219, 1.178, 23.104], [3.712, 5.73, 15.816], [3.722, 10.309, 21.628], [1.964, 1.224, 21.148], [7.224, 10.31, 21.631], [5.468, 1.219, 21.148], [9.319, 2.438, 16.658], [10.723, -0.187, 21.634], [10.723, 8.877, 23.166], [10.68, 5.153, 19.377], [5.473, 9.192, 21.342], [8.972, 1.222, 21.152], [5.473, 7.725, 22.738], [1.873, 1.299, 19.022], [8.963, 1.099, 18.932], [1.969, 2.471, 22.738], [10.769, 3.872, 17.642], [7.216, 3.62, 23.161], [1.745, 6.48, 19.086], [6.838, 4.051, 17.995], [2.11, 7.17, 15.71], [8.974, 7.726, 22.739], [11.0, 8.469, 15.674], [7.22, 5.06, 21.637], [3.72, 5.061, 21.644], [5.569, 6.925, 19.083], [1.692, 5.443, 17.299], [1.972, 7.728, 22.743], [10.72, 1.181, 23.109], [4.641, 8.445, 18.292], [5.533, 5.562, 17.603], [5.48, 0.526, 17.222], [10.722, 5.063, 21.645], [8.975, 6.472, 21.156], [3.847, 9.683, 16.974], [10.78, -0.078, 19.508], [7.268, 0.031, 19.528], [8.972, 3.946, 21.351], [8.976, 9.194, 21.346], [3.597, 5.566, 19.394], [3.722, 6.432, 23.114], [2.188, 3.041, 18.017], [3.718, 1.178, 23.099], [1.971, 3.947, 21.356], [7.225, 6.43, 23.109], [8.852, 6.657, 18.853], [9.615, 0.049, 17.269], [5.467, 3.943, 21.346], [8.97, 2.474, 22.738], [10.719, 3.622, 23.17], [5.665, 1.251, 19.083], [3.745, 0.477, 19.45], [1.968, 6.474, 21.16], [1.051, 1.477, 15.292], [4.333, 5.918, 12.887], [8.641, 3.915, 15.764], [4.145, 0.685, 15.096], [9.176, 7.9, 17.207], [9.974, 1.004, 15.785], [0.946, 4.349, 14.093], [6.89, 6.074, 12.592], [8.992, 10.34, 14.806], [8.498, 0.251, 12.996], [2.487, 3.469, 13.935], [5.414, 1.89, 15.88], [9.207, 8.592, 15.47], [2.752, 1.908, 14.967], [3.507, 5.019, 14.158], [8.743, 4.874, 17.425], [10.478, 4.219, 15.515], [8.085, 4.953, 14.546], [3.47, 8.519, 15.471], [0.25, 3.944, 12.476]]}, "run_times": ["melt and quench of 2 cells with the learned potential PET-MAD, 64 runs (164 atoms): 2,013 to 5,082 s each on 4 vCPUs (AMD EPYC, Intel Xeon).", "r²SCAN relaxation, 128 runs (164 atoms): 107 to 628 s each on 16 vCPUs (AMD EPYC, Intel Xeon).", "HSE06 single point, 4 runs (164 atoms): 346 to 918 s each on 16 vCPUs (AMD EPYC, Intel Xeon)."]}